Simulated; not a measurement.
{"formula": "Y2RuPt3Ge4", "space_group": "P-4m2", "property": "relaxed structure and formation energy", "method": {"name": "r²SCAN", "program": "dft", "known_error": "On alloys and other crystals with few anions or none in our tests, it missed measured formation enthalpies by 0.05 eV per atom and volumes by 1.5% on average. Its competing phases and elements may have used any of our builds. Put on one zero, their energies agreed within 0.13 meV per atom in nine of ten, but about one magnetic run in fifty ended in another state."}, "notes": ["A learned potential took the relaxation's first steps, and DFT finished it. No distortion of lower symmetry was looked for, except any that an order of spins or orbitals brings, so the crystal may be unstable against one.", "The values with spin–orbit coupling rest on a further run, with no atom moved. All the others leave it out.", "The hull is built from a list of measured and predicted phases of these elements, in the same method. Most of those were relaxed by a learned potential and then loosely by DFT, which in a few left the potential's cell as it was.", "In our tests the cohesive energies of 22 transition metals missed by 0.4 eV per atom on average, and a compound carries its elements' errors in proportion.", "The states at the Fermi level are averaged over about 0.1 eV.", "A label such as Pt1 counts that element's sites, in the structure's order.", "The formation energy is relative to hcp Y (ferromagnetic in r²SCAN, unlike the real metal; the moments lower that metal by about 40 meV per Y atom), hcp Ru, fcc Pt and diamond Ge.", "Our list of phases has no other structure of this formula, so none was compared."], "structure": {"cell": {"a": 4.177, "c": 10.378}, "sites": [["Y", "2g", 0, 0.5, 0.2487], ["Ru", "1a", 0, 0, 0], ["Pt", "1b", 0.5, 0.5, 0], ["Pt", "2g", 0, 0.5, 0.6356], ["Ge", "1c", 0.5, 0.5, 0.5], ["Ge", "1d", 0, 0, 0.5], ["Ge", "2g", 0, 0.5, 0.8704]], "relaxed_in": "r²SCAN", "before_relaxation": {"source": "a calculated one from the Alexandria database", "space_group": "P-4m2", "cell": {"a": 4.197, "c": 10.514}, "sites": [["Y", "2g", 0, 0.5, 0.2477], ["Ru", "1a", 0, 0, 0], ["Pt", "1b", 0.5, 0.5, 0], ["Pt", "2g", 0, 0.5, 0.6378], ["Ge", "1c", 0.5, 0.5, 0.5], ["Ge", "1d", 0, 0, 0.5], ["Ge", "2g", 0, 0.5, 0.8704]]}}, "values": {"formation_energy_eV_per_atom": -0.911, "energy_above_hull_meV_per_atom": 0, "cohesive_energy_eV_per_atom": 5.62, "band_gap_eV": 0.0, "states_at_fermi_level_per_eV_per_atom": 0.34, "unenhanced_sommerfeld_coefficient_mJ_per_K2_per_mol_of_atoms": 0.8, "density_g_per_cm3": 10.59, "volume_Å3_per_atom": 18.1, "magnetic_order": "none", "formation_energy_with_spin_orbit_eV_per_atom": -0.901, "band_gap_with_spin_orbit_eV": 0.0, "states_at_fermi_level_with_spin_orbit_per_eV_per_atom": 0.34, "dimensions_of_bonding": 3, "is_polar": false, "nearest_neighbours_Å": {"Pt–Ge": 2.44, "Ru–Ge": 2.48, "Y–Pt": 3.19}, "neighbours": {"Y": "6 Pt (4 at 3.19 and 2 at 3.32 Å), 8 Ge (4 at 3.20 and 4 at 3.34 Å) and 2 Ru at 3.32 Å [1 more Ge at 3.93 Å]", "Ru": "4 Ge at 2.48 Å, 4 Pt at 2.95 Å and 4 Y at 3.32 Å", "Pt1": "4 Ge at 2.48 Å, 4 Ru at 2.95 Å and 4 Y at 3.32 Å", "Pt2": "5 Ge (1 at 2.44 and 4 at 2.52 Å) and 4 Y at 3.19 Å", "Ge1 and Ge2": "4 Pt at 2.52 Å, 4 Ge at 2.95 Å and 4 Y at 3.34 Å [distorted cuboctahedron]", "Ge3": "3 Pt (1 at 2.44 and 2 at 2.48 Å), 2 Ru at 2.48 Å and 4 Y at 3.20 Å"}, "lowest_mixture_of_other_formulas": [{"formula": "YPtGe", "space_group": "Pmmn", "share_of_atoms": 0.3, "formation_energy_eV_per_atom": -1.237, "structure_is_by_analogy": true}, {"formula": "Ru2Ge3", "space_group": "Pbcn", "share_of_atoms": 0.25, "formation_energy_eV_per_atom": -0.326, "structure_is_from": "the Materials Project"}, {"formula": "YPt2Ge2", "space_group": "P2_1/c", "share_of_atoms": 0.25, "formation_energy_eV_per_atom": -0.951, "structure_is_by_analogy": true}, {"formula": "YPt2Ge", "space_group": "Pnma", "share_of_atoms": 0.2, "formation_energy_eV_per_atom": -1.101, "structure_is_by_analogy": true}], "energy_above_that_mixture_meV_per_atom": 0}, "notes_on_the_results": {"notes": ["No lower state came from starting with parallel or opposed spins."]}, "run_times": {"relaxation_and_ground_state": ["The learned potential PET-MAD, first guess at the structure, which DFT may not use (10 atoms): 16 s on 4 vCPUs (AMD EPYC).", "r²SCAN single point, 8 runs (10 atoms): from 11 s (196 k-points, light settings) to 22 s (486 k-points) on 4 vCPUs (AMD EPYC), summing to 2.1 min.", "r²SCAN single point, 3 runs (20 atoms, spin-polarised, light settings): from 15 s (100 k-points) to 25 s (128 k-points) on 16 vCPUs (AMD EPYC), summing to 62 s.", "r²SCAN relaxation (10 atoms, 200 k-points, 6 steps): 28 s on 4 vCPUs (AMD EPYC).", "r²SCAN single point with band energies (10 atoms, 256 k-points, bands at 126 k-points): 13 s on 16 vCPUs (AMD EPYC).", "r²SCAN single point with density of states (10 atoms, 147 k-points, 1,176-point k-mesh for the density of states): 31 s on 4 vCPUs (AMD EPYC).", "r²SCAN+SOC single point with density of states (10 atoms, 147 k-points, 1,176-point k-mesh for the density of states): 39 s on 16 vCPUs (AMD EPYC).", "Together these used 44 vCPU-minutes."]}}